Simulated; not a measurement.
{"formula": "La3BO3N2", "space_group": "Pnma", "property": "point defect", "of": {"defect": "Be on B's site"}, "method": {"name": "HSE06 supercell at one k-point, with the atoms held where r²SCAN left them after a search in PBEsol, and corrected for its size", "program": "VASP 6.6.1, with our DFT code for the band gap and the permittivities, and pydefect 0.10.1 for the correction"}, "notes": ["Charges from +1 to −1 were calculated, in a supercell of 108 atoms whose images lie 11.0 Å apart. There, at one mean-value k-point, away from Γ, VASP relaxed nine defect structures with PBEsol, and then, with r²SCAN, the best at each charge that the defect held. A relaxation stops, often at its first step in the second functional, once it is predicted to gain under 4 meV more in the first or 8 meV in the second, and that gain is counted. One that runs out of steps may have up to 50 meV left. The size correction (after Kumagai and Oba) uses a static permittivity of 23 to 28 by axis.", "Only the nearest neighbours are listed, so longer bonds may be left out.", "The remaining notes are on the crystal's structure and ground state.", "The gap in r²SCAN is typically 20 to 30% too narrow, by our tests."], "caution": "Some of these results are doubtful; see the notes after them.", "structure": {"cell": {"a": 12.721, "b": 3.706, "c": 11.029}, "sites": [["La", "4c", 0.1146, 0.25, 0.1101], ["La", "4c", 0.1275, 0.25, 0.7253], ["La", "4c", 0.3844, 0.25, 0.9172], ["B", "4c", 0.2902, 0.25, 0.4181], ["O", "4c", 0.4032, 0.25, 0.4211], ["O", "4c", 0.4464, 0.25, 0.7102], ["O", "4c", 0.4668, 0.25, 0.1102], ["N", "4c", 0.2329, 0.25, 0.5319], ["N", "4c", 0.2384, 0.25, 0.3002]], "relaxed_in": "r²SCAN", "starting_structure": "a calculated one from the Materials Project"}, "values": {"host_band_gap_eV": 2.15, "stable_charges": [0, -1], "transition_levels": [{"charges": "0/-1", "above_valence_band_eV": 0.63, "below_conduction_band_eV": 1.52}]}, "ground_state": {"method": "r²SCAN", "program": "our DFT code", "energy_above_hull_meV_per_atom": 7, "magnetic_order": "none"}, "notes_on_the_results": {"notes": ["VASP then ran HSE06 on three of the defect's structures and on the perfect cell, with the atoms held. Those are the states that were stable in r²SCAN or might become so, and the hybrid hasn't tested any other charge. The valence-band top is the perfect cell's highest level, moved by r²SCAN's step from its k-point to the true top, and the gap of 2.1 eV is HSE06's by our DFT code.", "As the Fermi level rises through the gap, the defect's charge goes from 0 to −1. (0/−1) lies 0.63 eV above the valence-band top and 1.52 eV below the conduction-band bottom. No positive state was found to be stable in the gap.", "Counting from the valence-band top, the study from r²SCAN's energies, in the same gap, has (0/−1) at 0.69 eV.", "At a charge of −1, it has 1 O at 1.55 Å and 2 N at 1.61 Å, where B had 1 O at 1.44 Å and 2 N at 1.45 Å. At a charge of 0, with one unpaired electron and 86% of the atoms' spin on two N, it has 1 O at 1.51 Å and 2 N at 1.60 Å, where B had 1 O at 1.44 Å and 2 N at 1.45 Å.", "Much of the conduction-band bottom lies on La, whose 4f levels r²SCAN misplaces, so the defect's levels are less sure than usual."], "on_the_method": {"known_error": "Only two deep acceptors' levels were checked, which were 0.06 and 0.13 eV deeper than measured."}}, "run_times": {"this_property": ["Our DFT code, r²SCAN single point (36 atoms, 20 k-points): 28 s on 4 vCPUs (AMD EPYC).", "Our DFT code, HSE06 single point (36 atoms, 32 k-points): 4.6 min on 32 vCPUs (AMD EPYC).", "Our DFT code, r²SCAN single point with band energies (36 atoms, 48 k-points, bands at 4 k-points): 15 s on 16 vCPUs (AMD EPYC).", "Our DFT code, r²SCAN DFPT Γ-point phonons, permittivity and Born charges with their ground state (36 atoms, 60 k-points, further k-points of its own for the field's response): 5.7 min on 16 vCPUs (AMD EPYC).", "pydefect, finite-size charge corrections, 13 runs: 2 to 4 s each on 4 vCPUs, summing to 36 s.", "Its runs, timed or not, include those on the perfect crystal, and the semilocal search for the defect's structures."]}}